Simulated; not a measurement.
{"formula": "TaFeGa", "space_group": "P-62m", "property": "altermagnetism and spin splitting", "method": {"name": "r²SCAN", "program": "dft", "known_error": "Its classing of a given order agreed with a second analysis for all 137 antiferromagnets in our tests, so it is as sure as the calculated order and structure."}, "notes": ["The values leave out spin–orbit coupling.", "The remaining notes are on the crystal's structure and ground state.", "r²SCAN puts the magnetic metals Cr, Fe and Co too low in energy beside many of their compounds, so one that has been made can seem unstable, most of all where that element is among its competing phases.", "A non-collinear magnetic order, of which none was calculated, may be lower.", "r²SCAN can give a metal moments that are too large, or that the real one lacks, and can choose the wrong order."], "caution": "The crystal's structure or ground state is in some doubt; see the notes after the results.", "values": {"is_altermagnet": false, "largest_spin_moment_within_a_sphere_μB": 1.91}, "structure": {"cell": {"a": 6.994, "c": 3.02}, "sites": [["Ta", "3f", 0.3799, 0, 0], ["Fe", "1a", 0, 0, 0], ["Fe", "2d", "1/3", "2/3", 0.5], ["Ga", "3g", 0.7165, 0, 0.5]], "relaxed_in": "r²SCAN", "starting_structure": "a calculated one from the Alexandria database"}, "ground_state": {"method": "r²SCAN", "program": "dft", "energy_above_hull_meV_per_atom": 121, "magnetic_order": "antiferromagnetic"}, "notes_on_the_results": {"notes": ["In the calculated order, spins are opposed in all of the Fe1–Fe1 pairs at 3.02 Å and in all of the Fe2–Fe2 pairs at 3.02 Å. An element's sites are numbered as they come in the structure. The real crystal's pattern can be another.", "It isn't an altermagnet, since a translation takes one spin's atoms to the other's, which makes the two spins' bands the same at every k-point. None of the orders that were searched is one.", "The remaining notes are on the crystal's structure and ground state.", "In its magnetic order, a distortion shifts atoms by up to 0.05 Å, which is averaged out in the structure that is given."]}}